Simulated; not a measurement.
{"formula": "Ba3Bi2", "space_group": "P-3m1", "property": "Bader charges", "method": {"name": "r²SCAN+rVV10, with Bader's analysis of the density", "program": "our DFT code", "known_error": "In our tests on over 100 crystals, our DFT code's and VASP's mean charges of an element differed by 0.01 e in the median, and by about 0.3 e at most, in perchlorates, where our DFT code's match a calculation with all the electrons."}, "notes": ["A Bader charge is not an oxidation state: in a salt it's usually smaller, and in an alloy it also counts how the atoms share the space.", "Our own script averages the atoms' charges, and gives any maximum of the density on a bond between two like atoms of a non-metal or metalloid to those atoms.", "The values leave out spin–orbit coupling.", "The remaining notes are on the crystal's structure and ground state.", "The ground state's two gaps alone don't show whether spin–orbit coupling has inverted the bands.", "Without spin–orbit coupling, the gap in r²SCAN+rVV10 of a compound of Pb, Bi or Po can be far wider than the real one, as it is in PbTe and Bi₂Te₃.", "With spin–orbit coupling a gap in r²SCAN+rVV10 is usually too narrow, unless the bands are inverted, so it needn't be nearer the real one than the gap without."], "values": {"mean_charges_e": {"Ba": 1.24, "Bi": -1.86}, "mean_basin_volumes_Å3": {"Ba": 33.5, "Bi": 64.6}}, "structure": {"cell": {"a": 5.972, "c": 7.439}, "sites": [["Ba", "1a", 0, 0, 0], ["Ba", "2d", "1/3", "2/3", 0.304], ["Bi", "2d", "1/3", "2/3", 0.7882]], "relaxed_in": "r²SCAN+rVV10", "starting_structure": "a calculated one from the Open Quantum Materials Database"}, "ground_state": {"method": "r²SCAN+rVV10", "program": "our DFT code", "energy_above_hull_meV_per_atom": 21, "magnetic_order": "none"}, "notes_on_the_results": {"notes": ["The remaining notes are on the crystal's structure and ground state.", "The crystal lies 21 meV per atom above another structure of this formula, one built by analogy with a form of Ba₃P₂, in space group I-42d."]}, "run_times": {"this_property": ["Our DFT code, r²SCAN+rVV10 single point with Bader charges (5 atoms, 240 k-points): 13 s on 4 vCPUs (AMD EPYC)."]}}